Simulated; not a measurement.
{"formula": "Na3SiSe4", "space_group": "P2_1/c", "property": "point defect", "of": {"defect": "interstitial H"}, "method": {"name": "r²SCAN+rVV10 supercell at one k-point, searched from several starting structures in PBEsol, corrected for its size, and set against HSE06's band edges", "program": "VASP 6.6.1, with our DFT code for the band edges and the permittivity, and pydefect 0.10.1 for the correction", "known_error": "This sort of defect wasn't checked systematically, but donors' levels deeper than 0.1 eV were 0.4 eV from measured ones on average, and anion vacancies' 0.6 eV, and localised holes were up to 0.8 eV too deep; formation energies were 0.5 eV off for Schottky and Frenkel pairs, nearly all in halides, and a like calculation of neutral oxygen vacancies was 0.8 eV off."}, "notes": ["Charges from +1 to −1 were calculated, in a supercell of 128 atoms whose images lie 14.4 Å apart. There, at one mean-value k-point, away from Γ, VASP relaxed twelve defect structures with PBEsol, and then, with r²SCAN+rVV10, the best at each charge that the defect held. A relaxation stops, often at its first step in the second functional, once it is predicted to gain under 4 meV more in the first or 8 meV in the second, and that gain is counted. One that runs out of steps may have up to 50 meV left. The size correction (after Kumagai and Oba) uses a static permittivity of 8.1 to 8.5 by axis.", "The remaining notes are on the crystal's structure and ground state.", "The gap in r²SCAN+rVV10 is typically 20 to 30% too narrow, by our tests."], "caution": "Some of these results are doubtful; see the notes after them.", "structure": {"cell": {"a": 7.256, "b": 16.859, "c": 13.624, "beta": 98.96}, "sites": [["Na", "4e", 0.0137, 0.202, 0.2848], ["Na", "4e", 0.0537, 0.5505, 0.7185], ["Na", "4e", 0.2468, 0.0659, 0.5004], ["Na", "4e", 0.2972, 0.6703, 0.9913], ["Na", "4e", 0.4278, 0.6118, 0.4788], ["Na", "4e", 0.4272, 0.1727, 0.7675], ["Si", "4e", 0.1128, 0.2243, 0.0277], ["Si", "4e", 0.3923, 0.5265, 0.231], ["Se", "4e", 0.058, 0.1812, 0.6365], ["Se", "4e", 0.1403, 0.6808, 0.5753], ["Se", "4e", 0.139, 0.5662, 0.1266], ["Se", "4e", 0.1975, 0.1077, 0.1177], ["Se", "4e", 0.3233, 0.0323, 0.8674], ["Se", "4e", 0.3362, 0.2341, 0.4431], ["Se", "4e", 0.4072, 0.5431, 0.8469], ["Se", "4e", 0.4791, 0.1512, 0.2202]], "relaxed_in": "r²SCAN+rVV10", "starting_structure": "a calculated one from the Materials Project"}, "values": {"host_band_gap_eV": 2.73, "stable_charges": [1, 0, -1], "transition_levels": [{"charges": "+1/0", "above_valence_band_eV": null, "below_conduction_band_eV": null}, {"charges": "0/-1", "above_valence_band_eV": 1.12, "below_conduction_band_eV": 1.61, "kind": "hole localised at the defect"}], "formation_energy_with_fermi_level_at_valence_band_top_eV": {"+1": 0.19, "0": 1.04, "-1": 2.17}, "formation_energy_with_fermi_level_in_mid_gap_eV": 0.8, "growth_for_these_energies": {"favours_the_defect": "most", "chemical_potentials_from_elements_at_0_K_eV": {"H": -0.71}, "in_equilibrium_with": ["H₂ gas at 1000 K and 1 bar"]}, "unpaired_electrons": {"+1": 0, "0": 1, "-1": 0}, "capture_of_a_carrier": {"charge_before": 0, "captures": "electron", "zero_phonon_line_eV": 1.61, "relaxation_energy_eV": 0.79, "mean_phonon_energy_meV": 33, "huang_rhys_factor": 24.1, "classical_barrier_to_nonradiative_capture_eV": 0.22, "emission_peak_if_radiative_eV": 0.83, "emission_width_at_300_K_eV": 0.5}}, "ground_state": {"method": "r²SCAN+rVV10", "program": "our DFT code", "energy_above_hull_meV_per_atom": 1, "magnetic_order": "none"}, "notes_on_the_results": {"notes": ["Aligned by the mean electrostatic potential, HSE06's valence-band top lies 0.35 eV below r²SCAN+rVV10's, and its conduction-band bottom 0.35 eV above r²SCAN+rVV10's, whose gap is 2.04 eV with the supercell's settings. Unless it is said below, a deep level stays put while those edges move, so its depth changes by that edge's shift.", "The level (+1/0) isn't settled, since if the localised hole comes out too deep, it comes out too near the valence band. The crossing (+1/−1) doesn't depend on that, and lies 0.99 eV above the valence-band top. At the level (0/−1) the hole is localised on a pair of Se that were 3.60 Å apart. Its energy is taken from the orbital that it empties, in the distorted cell with that orbital filled, since r²SCAN would spread it out, and moves with the valence-band top from r²SCAN to HSE06.", "At a charge of +1, it has 1 Se at 1.52 Å. At a charge of −1, it has 1 Se at 1.49 Å. At a charge of 0 the defect has the localised hole. It is shared by two Se, which close from 3.60 to 3.17 Å and hold 48% and 40% of its orbital.", "At a charge of 0 the defect can capture an electron from the conduction-band bottom, which frees 1.61 eV. The atoms then move, by 6.8 amu^½ Å in mass-weighted distance, and give 0.79 eV to phonons, so the emission peaks at 0.83 eV. Of that relaxation, 0.16 eV is the correction for the cell's size, mostly for the ions' polarisation beyond it. The motion and its forces are only those within the cell. By the forces that set off that motion, the phonons' mean energy is 33 meV, and so the Huang–Rhys factor is 24. That makes the band 0.38 eV wide at half its height in the cold, and 0.50 eV at 300 K. The two states' parabolas cross 0.22 eV up, which is the classical barrier to capture without light. Any error in HSE06's gap passes into these energies. Stiff modes rule the phonons' mean energy, so the Huang–Rhys factor is a lower bound. The electron is taken from its band's edge, though by this method it first traps itself in this crystal, by 1.06 eV, which would lower the zero-phonon line by as much. In our tests in GaN, this method's emission peaks were 0.15 to 0.9 eV too low.", "H is bonded at −1 as it is at +1, so it isn't a hydride there, and the two electrons are on the host. By this method a hole also traps itself in the perfect crystal, by 0.31 eV, so no more than the rest of its depth binds it to the defect.", "These numbers aren't settled, and are only for information. Counted from the valence-band top, the runs put the level (+1/0) at 0.85 eV.", "H₂ is taken as no richer than at 1000 K and 1 bar, and all else is at 0 K. With the Fermi level less than 0.57 eV below the conduction-band bottom its energy is below zero, so it would form until it had pushed the Fermi level back.", "The charge 0 is stable by only 0.13 eV, which is within this method's error, so it may not be stable at all. Only its likeliest places were calculated, so a lower one may have been missed. Only the nearest neighbours are listed, so longer bonds may be left out. HSE06 often makes so wide a gap too narrow, by a few tenths of an eV or, in the widest, by over 2 eV, so levels may lie further from one edge or both than is given, and one just inside the true gap may be missed. The edges' error also passes into the formation energies of charged states, and of those with a shallow or localised carrier."]}, "run_times": {"this_property": ["Our DFT code, r²SCAN single point, 2 runs (64 atoms): 12 s (8 k-points) and 80 s (36 k-points) on 16 vCPUs.", "Our DFT code, r²SCAN single point with band energies, 3 runs (64 atoms): from 56 s (16 k-points, bands at 4 k-points) to 1.8 min (8 k-points, bands at 34 k-points) on 16 vCPUs (Intel Xeon), summing to 4.2 min.", "Our DFT code, HSE06 single point with band energies (64 atoms, 3 k-points, bands at 2 k-points): 11 min on 32 vCPUs (Intel Xeon).", "Our DFT code, r²SCAN DFPT Γ-point phonons, permittivity and Born charges with their ground state (64 atoms, 12 k-points, further k-points of its own for the field's response): 11 min on 16 vCPUs (AMD EPYC).", "pydefect, finite-size charge corrections, 24 runs: 2 to 9 s each on 4 vCPUs, summing to 78 s.", "Its runs, timed or not, include those on the perfect crystal, and any on an element, but not those behind its hull of competing phases."]}}